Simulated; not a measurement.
{"property": "capture of carriers at a defect's level", "host": "monoclinic HfO₂", "formula": "HfO2", "space_group": "P2_1/c", "defect": "Lu on a site of Hf next to Mg on a site of Hf", "symbol": "Lu_Hf–Mg_Hf", "level": "(+2/+1)", "series": ["Capture at the levels of Lu_Hf–Mg_Hf in monoclinic HfO₂", "Capture at the (+2/+1) level of Lu_Hf in monoclinic HfO₂, alone and with a neighbouring defect", "Capture at the (+2/+1) level of Mg_Hf in monoclinic HfO₂, alone and with a neighbouring defect"], "method": "Every value is calculated by DFT, and not measured, in our plane-wave PAW DFT code. Each is under its method's name: the screened hybrid HSE06; DD-r²SCAN, which is r²SCAN with a share of 1/ε∞ = 0.22 of unscreened exact exchange; the middle-range hybrid HISS; or plain r²SCAN, whose gap is too narrow. The cell has 144 sites, on r²SCAN's lattice, with one mean-value k-point and smooth cutoffs centred on 510 eV (HSE06 and HISS) and 540 eV (DD-r²SCAN and r²SCAN). Each charge's start came from a search of many sites, shapes and spins in r²SCAN and HSE06, on an earlier build. HSE06 relaxed those starts. To find two states that a downhill path joins, one charge's structure is then given the other charge and relaxed. Each method relaxed both states at those spins, and followed each along the line through the minima, with closed shells kept unpolarised. Lower electronic states were searched for at both minima's structures, and not at the other points. The points take a looser SCF tolerance than the default, which moved a test's energy by under 0.2 meV. Where the carrier leaves its orbital on the defect, the difference of the two curves is extended as a straight line. Levels have Kumagai and Oba's correction (Phys. Rev. B 89, 195205), and count from that method's own band edges. The ions beyond the cell are added, as a second vibration that a point charge displaces, to the relaxation energies, Huang–Rhys factors, light, barriers and cross-sections. Cross-sections follow Alkauskas, Yan and Van de Walle (Phys. Rev. B 90, 075202), on each method's anharmonic curves. All take HSE06's electron–phonon coupling with the bands within 26 meV of the edge, uncorrected for the cell's charge, and a point charge's Sommerfeld factor at HSE06's harmonic mean mass. That analysis is by our own code. There is no spin–orbit coupling, dispersion term, vibrational entropy or narrowing of the gap by vibrations.", "lab_check": {"result": "This kind missed most of the marks that were set before it was compared with measurements. Only its levels passed. The figures are HSE06's, mostly for Si, Ge and GaN, and no gate oxide or silicon nitride was checked.", "levels": "Passed in HSE06 and DD-r²SCAN, and missed in the other two. 55 of 57 were found, and missed by 0.13 eV on average (10% of the gap), and by up to 0.67. DD-r²SCAN's missed by 0.13, HISS's by 0.18 and r²SCAN's by 0.28. Differences within a host missed by 0.14 eV, which is 90% of their mean size, though those over 0.2 eV had the right sign in 93% of pairs. The only three in oxides (Ga₂O₃ and ZnO) were all about 0.4 eV too shallow (34 to 71% of their depth). HSE06's gaps of GaN and AlN are 8% too narrow, and the other hybrids' 5 to 16% too wide. Oxides' gaps may be further off.", "relaxation_energies": "Missed. 20 were too large by 0.17 eV on average (53% of the measured mean), as an offset and not a factor, and the other hybrids' were larger still. In GaN about 0.07 eV of that comes from how the measured ones are defined. Changes within a host were good to 28%, and those over 0.1 eV had the right sign in 96% of pairs. Ten phonon energies were 37% too low, largely as they leave out the ions beyond the cell.", "light": "Missed. All 16 energies were too low, by 0.45 eV on average (17%; DD-r²SCAN's missed by 12% and HISS's by 11%) and by up to 1.3 in ZnO, though changes over 0.2 eV within a host all had the right sign. Ten widths in GaN were within 11% on average, but their order was unreliable.", "cross_sections": "Missed badly. 30 of 44 got a value. The 16 that release under three times their relaxation energy were off by a median factor of 10, and by up to 10⁵. The other 14 were off by a median factor of about 6,000, and by up to 10¹⁰ or more, nearly all too low, as were all 7 at attractive centres.", "barriers": "Missed. The cross-sections' own had a value for only 11, which missed by 0.02 eV on average, or as much as their size. Of the 16 classical barriers on the curves, 8 were under 0.1 eV, and the rest were 0.12 to 2.3 eV. So a high barrier or a small cross-section here doesn't show that the real capture is slow."}, "known_error": "A random sample, of 69 levels of 25 defects, was repeated in HSE06 in a cell about twice as large, at one k-point. In gaps over 2 eV the levels moved by 0.3% of the gap on average, the relaxation energies by 1.5% of their mean and the barriers by 5% of theirs. In narrower gaps those were 1.3%, 7% and 27%, the last mostly in a few cases. Cross-sections typically moved under twofold, but at worst by over 10⁵ (in Ge). By the later, fuller set of those repeats, about one in nine distances between the minima, and one in seven Huang–Rhys factors, moved by 10% or more. Searching 26 crossings in all coordinates changed their barriers by about 20% of their mean, and lowered 5 by over 0.1 eV. In a small cell, VASP's HSE06 repeated 172 sums of the two relaxation energies to 0.3% of their mean in the wider gaps, and to 0.5% in the narrower. In one more it ended in another electronic state, and was 55% higher. A barrier that rests on an extended curve is rough. Searching 61 defects again, with three times the random moves, found a lower state at 7 of their 183 stable charges (4%).", "definitions": "Q is the mass-weighted distance along the straight line from the higher charge's minimum (x = 0) to the lower's (x = 1). A charge's relaxation energy is its energy at the other's structure above its own minimum. Its phonon energy is from the cell's curvature along Q about that minimum, and its Huang–Rhys factor counts the phonons in its relaxation. A barrier on the curves is the least classical energy at which the two states meet, with the carrier at its band's edge. Tunnelling or a crossing off the line can make a real activation energy far lower, and a repulsive centre's field adds to it. Marcus's is (released − λ)²/4λ, for the mean relaxation energy λ, where the two are within twofold. A capture is inverted if it releases more than the final charge's relaxation energy. Light's energies are vertical ones, between the level and that band's edge. They're given where they lie in the gap and both charges keep the carrier on the defect, and don't show that it glows. A width is at half height, for a Gaussian. It takes one vibration along the line for all those in the cell, and so is narrower than they would give wherever soft and stiff ones both take part. A cross-section is for direct capture by many phonons alone, into one final structure, and is the coefficient over √(3kT/m), with the density-of-states mass. It leaves out capture through excited or hydrogen-like states, other vibrations, Auger capture and light, so a real one can be far larger. The carrier is taken to be in its band, though many oxides trap holes by themselves. A host's atom between the sites, with an empty site beside it, has sometimes just swung aside by about 1 Å, with its bonds whole. A small v is a vacancy.", "notes_with_values_in_HSE06_unless_they_name_another_method": ["In this host HSE06 traps a hole with no defect, about 0.11 eV from its band's edge. So a defect binds one only by as much as its level is deeper than that.", "Some of these results are doubtful; see the notes after them."], "band_gap_eV": {"HSE06": 5.72, "DD-r²SCAN": 6.58, "HISS": 6.58, "r²SCAN": 4.59}, "level_above_valence_band_eV": {"HSE06": 0.24, "DD-r²SCAN": 0.75, "HISS": 0.78}, "distance_between_the_minima_u½Å": {"HSE06": 3.27, "DD-r²SCAN": 3.41, "HISS": 3.52}, "longest_move_of_an_atom_Å": {"HSE06": 0.16, "DD-r²SCAN": 0.17, "HISS": 0.18}, "part_of_each_relaxation_energy_from_ions_beyond_the_cell_eV": 0.28, "states": [{"charge": 2, "net_spin_μB": 3, "structure_in_HSE06": "One Lu lies on a 7-fold site of Hf, with 6 O at 2.11 to 2.27 Å. One Mg lies 0.41 Å from a 7-fold site of Hf, with 7 O at 1.98 to 2.52 Å. Those two atoms are 3.63 Å apart. Of the host's other atoms, these have drawn together: O–O from 2.79 to 1.32 Å.", "relaxation_is_a_rough_one_from_an_extended_curve_in": "HSE06, DD-r²SCAN and HISS", "relaxation_energy_eV": {"HSE06": 1.08, "DD-r²SCAN": 1.15, "HISS": 1.35}, "phonon_energy_meV": {"HSE06": 25, "DD-r²SCAN": 26, "HISS": 27}, "Huang_Rhys_factor": {"HSE06": 35.0, "DD-r²SCAN": 37.0, "HISS": 43.0}}, {"charge": 1, "net_spin_μB": 2, "structure_in_HSE06": "One Lu lies on a 7-fold site of Hf, with 6 O at 2.13 to 2.27 Å. One Mg lies 0.41 Å from a 7-fold site of Hf, with 7 O at 1.98 to 2.53 Å. Those two atoms are 3.62 Å apart. Of the host's other atoms, these have drawn together: O–O from 2.79 to 1.32 Å.", "relaxation_energy_eV": {"HSE06": 1.28, "DD-r²SCAN": 1.37, "HISS": 1.45}, "phonon_energy_meV": {"HSE06": 29, "DD-r²SCAN": 29, "HISS": 30}, "Huang_Rhys_factor": {"HSE06": 37.0, "DD-r²SCAN": 40.0, "HISS": 43.0}}], "electron_capture": {"reaction": "Lu_Hf–Mg_Hf(+2) + e⁻ → Lu_Hf–Mg_Hf(+1)", "centre": "attractive", "energy_released_eV": {"HSE06": 5.48, "DD-r²SCAN": 5.83, "HISS": 5.8}, "barrier_rests_on_an_extended_curve_in": "HSE06, DD-r²SCAN and HISS", "barrier_on_the_curves_eV": {"HSE06": "over 2.5", "DD-r²SCAN": "over 2.5", "HISS": "over 2.5"}, "Marcus's_barrier_eV": {"HSE06": "over 2.5", "DD-r²SCAN": "over 2.5", "HISS": "over 2.5"}, "emitted_light_eV": {"HSE06": 4.2, "DD-r²SCAN": 4.46, "HISS": 4.35}, "its_width_at_0_K_eV": {"HSE06": 0.52, "DD-r²SCAN": 0.54, "HISS": 0.55}, "doubts_on_the_cross_section": "In HSE06 the capture releases over three times its relaxation energy, where one vibration gives far too little, and other routes usually take over. The coupling along the line is very weak, as it is where symmetry forbids it, so other vibrations, or a band just past the edge, may carry the capture. An attractive centre often captures much faster through its hydrogen-like states.", "direct_multiphonon_cross_section_at_300_K_cm²": {"HSE06": "under 1e-24", "DD-r²SCAN": "under 1e-24", "HISS": "under 1e-24"}, "in_HSE06": {"coupling_eV_per_u½Å": 0.0, "coupling_taken_at": "Lu_Hf–Mg_Hf(+2)", "Sommerfeld_factor_at_300_K": 21.0}}, "hole_capture": {"reaction": "Lu_Hf–Mg_Hf(+1) + h⁺ → Lu_Hf–Mg_Hf(+2)", "centre": "repulsive", "energy_released_eV": {"HSE06": 0.24, "DD-r²SCAN": 0.75, "HISS": 0.78}, "barrier_rests_on_an_extended_curve_in": "HSE06, DD-r²SCAN and HISS", "barrier_on_the_curves_eV": {"DD-r²SCAN": 0.04, "HISS": 0.07}, "Marcus's_barrier_eV": {"HSE06": 0.19, "DD-r²SCAN": 0.05, "HISS": 0.07}, "absorbed_light_that_frees_the_carrier_eV": {"HSE06": 1.52, "DD-r²SCAN": 2.12, "HISS": 2.23}, "direct_multiphonon_cross_section_at_300_K_cm²": {"HSE06": 9e-20, "DD-r²SCAN": 1.9e-17, "HISS": 7e-18}, "its_range_among_the_hybrids_in_decades": 2.3, "in_HSE06": {"coupling_eV_per_u½Å": 0.039, "coupling_taken_at": "Lu_Hf–Mg_Hf(+2)", "Sommerfeld_factor_at_300_K": 0.0014, "coefficient_at_300_K_cm³_per_s": 5.9e-13, "cross_section_cm²": {"150 K": 3.5e-22, "450 K": 1.1e-18}, "its_activation_energy_near_300_K_eV": 0.18}}, "agreement_between_methods": {"the_level_lies": {"in the gap's lower half": "HSE06, DD-r²SCAN and HISS"}, "the_lower_barrier_on_the_curves_is": {"the hole's": "HSE06, DD-r²SCAN and HISS"}, "the_electron's_capture_is": {"inverted": "HSE06, DD-r²SCAN and HISS"}, "the_hole's_capture_is": {"not inverted": "HSE06, DD-r²SCAN and HISS"}, "range_of_λ_among_the_hybrids_as_percent_of_its_mean": 18}, "atoms_in_HSE06": {"orbital_that_takes_the_carrier": "By Löwdin's projections at x = 0.5 and one k-point, which can make like atoms differ, it has 60% on O9 (mostly p), 8% on O13 (mostly p) and 6% on O6 (mostly p), and 5% on the half of the atoms that is furthest from the defect.", "bonds_and_near_distances_that_change_most_Å_from_+2_to_+1": ["Hf1–O9 2.334 → 2.128", "O9–O10 3.55 → 3.68", "Hf2–O9 2.120 → 1.998", "Hf2–O15 2.165 → 2.273", "O9–Lu1 2.230 → 2.136", "Hf2–O16 2.087 → 2.179", "O8–Lu1 2.193 → 2.275"], "columns": "atom | place at x = 0, in Å from the defect's middle | move to x = 1, in Å | moments at x = 0 and 1, in μB | Bader charges likewise", "nearest_atoms": ["Lu1 | 0.33 -1.24 -1.29 | 0.07 0.07 -0.04 | 0.02 0.00 | 2.23 2.23", "Mg1 | -0.33 1.24 1.29 | 0.00 0.00 -0.01 | 0.02 0.02 | 1.76 1.76", "O1 | -0.69 2.60 -0.10 | 0.00 0.01 0.00 | 0.00 0.00 | -1.44 -1.44", "O2 | -1.11 2.64 2.56 | 0.00 0.00 0.00 | 0.01 0.01 | -1.43 -1.44", "O3 | -1.10 0.03 -0.21 | 0.01 0.00 0.00 | 0.01 0.01 | -1.46 -1.46", "O4 | -0.27 -2.65 -2.73 | 0.02 0.02 0.00 | 0.00 0.00 | -1.40 -1.40", "O5 | -1.50 -0.07 2.46 | 0.00 0.01 0.00 | 0.00 0.00 | -1.45 -1.45", "O6 | 2.25 -2.06 -0.85 | -0.01 -0.09 0.05 | 0.04 0.00 | -1.36 -1.37", "O7 | 1.60 2.13 1.74 | 0.01 -0.01 -0.02 | 0.80 0.81 | -0.86 -0.86", "O8 | -0.67 -2.71 -0.01 | 0.01 0.01 -0.01 | 0.00 0.00 | -1.40 -1.41", "O9 | 1.67 0.47 -1.80 | -0.02 -0.02 -0.14 | 0.77 0.00 | -0.86 -1.37", "O10 | 1.13 -0.47 1.58 | 0.00 0.00 0.00 | 0.41 0.41 | -0.46 -0.46", "O11 | -0.65 -0.03 -2.94 | -0.06 0.00 -0.01 | 0.00 0.00 | -1.41 -1.41", "O12 | 1.12 -0.12 2.85 | 0.00 0.00 0.00 | 0.43 0.42 | -0.46 -0.46", "Hf1 | 0.87 1.09 -3.91 | 0.03 -0.04 0.07 | 0.00 0.00 | 2.77 2.77", "O13 | 2.14 2.86 -0.88 | 0.03 0.10 -0.02 | 0.10 0.03 | -1.31 -1.35", "O14 | 2.06 -0.43 -4.52 | 0.02 0.00 -0.07 | 0.03 0.00 | -1.35 -1.36", "Hf2 | 3.49 1.54 -1.66 | -0.15 -0.06 -0.03 | 0.00 0.00 | 2.76 2.77", "O15 | 4.53 2.55 -0.05 | -0.02 -0.02 0.01 | 0.00 0.00 | -1.41 -1.41", "O16 | 4.96 2.64 -2.66 | -0.03 -0.02 0.00 | 0.00 0.00 | -1.40 -1.41"]}, "curves_in_HSE06": {"columns": "x | Q in u½Å | the cell's energy in eV above its own minimum, of Lu_Hf–Mg_Hf(+2) | of Lu_Hf–Mg_Hf(+1). Brackets mark a point that the curve leaves out, as one charge's electrons are changing their state there or before it, and a dash one that wasn't obtained.", "points": ["-1.74 | -5.69 | 2.596 | –", "-1.28 | -4.17 | 1.399 | –", "-0.84 | -2.74 | 0.602 | –", "-0.42 | -1.37 | 0.150 | (1.313)", "0.00 | 0.00 | 0.000 | 0.996", "0.25 | 0.82 | 0.050 | 0.574", "0.50 | 1.63 | 0.191 | 0.261", "0.75 | 2.45 | (0.376) | 0.067", "1.00 | 3.27 | (0.439) | 0.000", "1.36 | 4.46 | (0.575) | 0.151", "1.72 | 5.63 | (1.011) | 0.615", "2.07 | 6.78 | (1.784) | 1.418", "2.43 | 7.93 | (2.957) | 2.623"]}, "host_crystal": {"primitive_cell_Å": ["5.1136 0.0000 -0.0068", "0.0000 5.1816 0.0000", "-0.8647 0.0000 5.2237"], "supercell_matrix": [[-1, 2, -1], [1, 2, 1], [2, -1, -1]], "nearest_image_Å": 12.4, "means_over_directions_in_r²SCAN": {"optical_permittivity": 4.55, "static_permittivity": 17.6, "mean_longitudinal_optical_phonon_meV": 83}, "masses_of_one_band_and_valley_in_HSE06": {"electron": {"density_of_states": 1.6, "harmonic_mean": 1.3}, "hole": {"density_of_states": 3.1, "harmonic_mean": 2.7}}}, "notes_on_the_results": {"notes_with_values_in_HSE06_unless_they_name_another_method": ["The search for starts, in HSE06 or r²SCAN, met a state well under its own lowest Lu_Hf–Mg_Hf(+2), at this charge or another, in which the host had rearranged further or another defect had formed. That state wasn't taken as a start.", "The search for starts, in HSE06 or r²SCAN, met a state well under its own lowest Lu_Hf–Mg_Hf(+1), at this charge or another, in which the host had rearranged further or another defect had formed. That state wasn't taken as a start.", "In r²SCAN a carrier spread over the cell on relaxing, so there are no values.", "With no defect, this host traps two holes in HSE06 as an O–O bond, and this level is little deeper than that, if at all. "]}, "run_times": ["HSE06 relaxation and search for lower electronic states in our DFT code, 3 runs (144 atoms): 40 to 62 s each on one H100.", "HSE06 in our DFT code: both charges' relaxations, the points of both curves, and the searches for lower electronic states (144 atoms): 425 s on one H100.", "HSE06 relaxation of the perfect supercell, and band edges in the primitive cell, in our DFT code (144 atoms): 19 s on one H200.", "HSE06 electron–phonon couplings with the band edges in our DFT code (144 atoms): 134 s on one H100.", "DD-r²SCAN in our DFT code: both charges' relaxations, the points of both curves, and the searches for lower electronic states (144 atoms): 436 s on one H100.", "DD-r²SCAN relaxation of the perfect supercell, and band edges in the primitive cell, in our DFT code (144 atoms): 17 s on one H200.", "HISS in our DFT code: both charges' relaxations, the points of both curves, and the searches for lower electronic states (144 atoms): 641 s on one H100.", "HISS relaxation of the perfect supercell, and band edges in the primitive cell, in our DFT code (144 atoms): 49 s on one H200.", "r²SCAN in our DFT code: both charges' relaxations, the points of both curves, and the searches for lower electronic states (144 atoms): 3,748 s on 32 vCPUs (AMD EPYC 9755).", "r²SCAN relaxation of the perfect supercell, and band edges in the primitive cell, in our DFT code (144 atoms): 20 s on 32 vCPUs (AMD EPYC)."]}